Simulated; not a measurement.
{"formula": "Sr2Ir2GaSn3", "space_group": "Cm", "property": "Bader charges", "method": {"name": "r²SCAN, with Bader's analysis of the density", "program": "our DFT code", "known_error": "In our tests on over 100 crystals, our DFT code's and VASP's mean charges of an element differed by 0.01 e in the median, and by about 0.3 e at most, in perchlorates, where our DFT code's match a calculation with all the electrons."}, "notes": ["Sites are numbered by element in the order of the structure's list, and are given only where an element's atoms differ by 0.05 e or more.", "A Bader charge is not an oxidation state: in a salt it's usually smaller, and in an alloy it also counts how the atoms share the space.", "Our own script averages the atoms' charges, and gives any maximum of the density on a bond between two like atoms of a non-metal or metalloid to those atoms.", "Electrons between the atoms, as in an electride, count as an atom's unless the density has a maximum there.", "The values leave out spin–orbit coupling."], "values": {"mean_charges_e": {"Sr": 1.37, "Ir": -1.53, "Ga": 0.15, "Sn": 0.05}, "charges_of_unlike_sites_e": {"Sn1": 0.08, "Sn2": 0.0, "Sn3": 0.08}, "mean_basin_volumes_Å3": {"Sr": 19.3, "Ir": 26.6, "Ga": 19.3, "Sn": 26.0}}, "structure": {"cell": {"a": 11.657, "b": 4.326, "c": 7.506, "beta": 89.99}, "sites": [["Sr", "2a", 0, 0, 0], ["Sr", "2a", 0.1196, 0, 0.4812], ["Ir", "2a", 0.2695, 0, 0.0074], ["Ir", "2a", 0.8364, 0, 0.4986], ["Ga", "2a", 0.7329, 0, 0.193], ["Sn", "2a", 0.3986, 0, 0.7016], ["Sn", "2a", 0.4027, 0, 0.2998], ["Sn", "2a", 0.7085, 0, 0.8056]], "relaxed_in": "r²SCAN", "starting_structure": "a calculated one from the Open Quantum Materials Database"}, "ground_state": {"method": "r²SCAN", "program": "our DFT code", "energy_above_hull_meV_per_atom": 27, "magnetic_order": "none"}, "run_times": {"this_property": ["Our DFT code, r²SCAN single point with Bader charges (8 atoms, 540 k-points): 21 s on 16 vCPUs (AMD EPYC)."]}}